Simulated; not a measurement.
{"formula": "BaY2S4", "space_group": "Pnma", "property": "vacancy", "of": {"defect": "Ba vacancy", "charge": 0}, "method": {"name": "r²SCAN+rVV10 supercell, relaxed in a fixed cell", "program": "dft", "known_error": "In 25 pure metals the vacancy's energy was 0.3 eV from the measured one on average and up to 1.1 eV off, and five vacancies other than O's in compounds with a gap were 0.2 to 1.1 eV too low; no alloy or metallic compound was checked, and of magnetic compounds only two oxides, whose O vacancies were 0.3 and 0.9 eV too high."}, "notes": ["It is in a supercell of 84 atoms that repeats every 12.1 Å.", "In the compound the chemical potential of Ba is at most its element's, and wherever it is lower, the vacancy costs less by as much.", "Only the neutral defect was calculated, though in a crystal with a gap a charged one may cost less.", "The remaining notes are on the crystal's structure and ground state.", "The gap in r²SCAN+rVV10 is typically 20 to 30% too narrow, by our tests."], "caution": "Some of these results are doubtful; see the notes after them.", "values": {"formation_energy_with_its_atom_put_in_its_element_eV": 7.73, "element_as": "bcc Ba (space group Im-3m)", "change_of_net_moment_muB": 0.0}, "structure": {"cell": {"a": 12.217, "b": 4.031, "c": 14.492}, "sites": [["Ba", "4c", 0.2424, 0.25, 0.1618], ["Y", "4c", 0.0678, 0.25, 0.3916], ["Y", "4c", 0.0788, 0.25, 0.8984], ["S", "4c", 0.0818, 0.25, 0.5774], ["S", "4c", 0.2925, 0.25, 0.8358], ["S", "4c", 0.3748, 0.25, 0.5234], ["S", "4c", 0.478, 0.25, 0.283]], "relaxed_in": "r²SCAN+rVV10", "starting_structure": "a calculated one from the Materials Project"}, "ground_state": {"method": "r²SCAN+rVV10", "program": "dft", "energy_above_hull_meV_per_atom": 0, "magnetic_order": "none"}, "notes_on_the_results": {"notes": ["With no atom moved, it would take 8.35 eV in a run without spin, and perhaps far less with spin. In the unrelaxed cell, electrons or holes crowd the bands, for which our own rough estimate has taken 0.12 eV off. Without such corrections, relaxing gains 0.74 eV.", "Relaxing moves the nearest atoms: 8 S by between 1.02 Å inwards and 0.18 Å outwards. The distances that shorten by 0.4 Å or more, to under 3.6 Å, are 1 S–S from 3.90 to 2.11 Å and 1 S–S from 4.03 to 3.45 Å.", "The crystal's gap in r²SCAN+rVV10 is 2.09 eV, and the vacancy leaves no level deep in it, and no free electrons or holes.", "A learned potential (PET-OMat) gave DFT its first guess, and found no other low minimum by pushing the atoms around this vacancy. Four further starting structures for DFT had a new bond between two of the vacancy's anions. One of those gave the lowest form. Also relaxed: the same site from its first guess, 0.03 eV higher (its largest move is Ba's 0.17 Å); the same site from a starting structure with bonded anions, 0.15 eV higher (its largest move is S's 1.23 Å and its shortest new contact is S–S at 2.13 Å); the same site from a starting structure with bonded anions, 0.36 eV higher (its largest move is S's 0.98 Å and its shortest new contact is S–S at 2.12 Å); the same site from a starting structure with bonded anions, 0.62 eV higher."]}, "run_times": {"this_property": ["The learned potential PET-OMat, relaxations of a supercell with a vacancy (83 atoms, 1 defect position): 49 s on 16 vCPUs (AMD EPYC).", "r²SCAN+rVV10 relaxation in a fixed cell, 6 runs (4 k-points): from 57 s (84 atoms, 5 steps) to 2.1 min (83 atoms, 8 steps) on 16 vCPUs (Intel Xeon), summing to 8.9 min.", "r²SCAN+rVV10 single point, 13 runs (83 atoms): from 15 s (4 k-points) to 1.9 min (4 k-points, spin-polarised) on 16 vCPUs, summing to 15 min.", "r²SCAN+rVV10 single point, 2 runs (28 atoms): 14 s (24 k-points) and 16 s (12 k-points) on 4 vCPUs.", "Together these used 6.7 vCPU-hours.", "Its runs, timed or not, include those on the perfect crystal, but not any shared ones behind its element's energy."]}}